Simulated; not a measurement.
{"formula": "AgRuO3", "space_group": "Pmmm", "property": "Mössbauer parameters", "of": {"nucleus": "99Ru"}, "method": {"name": "r²SCAN", "program": "dft", "known_error": "In our tests its isomer shifts missed 11 measured ones by 0.06 mm/s on average, of a range of 1.9."}, "notes": ["The parameters are for atoms at rest. Velocities are for the γ ray of 89.4 keV. The coupling is eQVzz, for the excited level's tabulated quadrupole moment Q of +231 mb (Stone, IAEA, INDC(NDS)-0833, 2021).", "The hyperfine field rests on the calculated magnetic order, leaves out its orbital and dipolar parts, which can be as large, and isn't given as a value. In our tests on two oxides, with parallel spins, it was 0.9 and 2.9 times the measured one.", "The isomer shift is against Ru metal, from the density at the nucleus by a straight line that is fitted to the measured shifts of 11 sites. Four of those are complex ions, which we calculated in salts of our own choice. We haven't compared this nucleus's calculated couplings with measured ones.", "The gradients are those of the magnetic state, whose order, uneven filling of the orbitals or slight distortion can give a site a gradient or an asymmetry that the structure's symmetry forbids.", "The gradient at Ru depends on how its open d shell is filled, which spin–orbit coupling, left out here, can change. In our tests on four salts of Fe with nearly degenerate d orbitals, the splittings were mostly 1.6 to 3 times too large.", "The remaining notes are on the crystal's structure and ground state.", "Without a U, r²SCAN can turn an insulating oxide or halide with moments into a metal.", "r²SCAN can give a metal moments that are too large, or that the real one lacks, and can choose the wrong order."], "caution": "Some of these results are doubtful; see the notes after them.", "values": {"sites": {"Ru": {"isomer_shift_mm_per_s": -0.07, "quadrupole_coupling_mm_per_s": -0.08, "Vzz_1e21_V_per_m2": -1.01, "asymmetry": 0.48, "Vzz_axis": "along a", "contact_hyperfine_field_T": null}}}, "structure": {"cell": {"a": 3.056, "b": 3.669, "c": 5.344}, "sites": [["Ag", "1a", 0, 0, 0], ["Ru", "1h", 0.5, 0.5, 0.5], ["O", "1d", 0.5, 0, 0.5], ["O", "2r", 0, 0.5, 0.2542]], "relaxed_in": "r²SCAN", "starting_structure": "a calculated one from the Alexandria database"}, "ground_state": {"method": "r²SCAN", "program": "dft", "energy_above_hull_meV_per_atom": 14, "magnetic_order": "antiferromagnetic"}, "notes_on_the_results": {"notes": ["At Ru, a coarser mesh of k-points changes the quadrupole coupling by 0.02 mm/s.", "At Ru the calculation gives a contact hyperfine field of size 22.7 T.", "By Löwdin's projections, Ru's d orbitals hold 6.16 electrons, and dxy + dx²−y² − (dxz + dyz)/2 − dz² is −0.12, with z along the axis of Vzz. These counts move charge from anions to cations, so they compare only between sites with like neighbours, and to about 0.03 electron. A positive imbalance makes Vzz more positive, but uneven p orbitals, which aren't counted, often outweigh it.", "The remaining notes are on the crystal's structure and ground state.", "The crystal lies 14 meV per atom above another structure of this formula, one from our own calculations in space group R-3c.", "The ground state leaves out spin–orbit coupling, which is strong on Ru, and can change or remove the moments, and with them the order and any gap."]}, "run_times": {"this_property": ["r²SCAN single point with electric field gradients, 2 runs (10 atoms, spin-polarised): 22 s (1,764 k-points) and 31 s (3,564 k-points) on 16 vCPUs (AMD EPYC).", "r²SCAN single point (10 atoms, 768 k-points, spin-polarised): 13 s on 16 vCPUs (AMD EPYC).", "Together these used 18 vCPU-minutes."]}}